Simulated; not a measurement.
{"formula": "MgCoCl4", "space_group": "P2/m", "property": "relaxed structure and formation energy", "method": {"name": "r²SCAN+U+rVV10 (U = 2.3 eV on Co)", "program": "dft", "known_error": "On oxides and halides with a U in our tests, it missed measured formation enthalpies by 0.03 eV per atom and volumes by 2% on average. Its competing phases and elements may have used any of our builds. Put on one zero, their energies agreed within 0.13 meV per atom in nine of ten, but about one magnetic run in fifty ended in another state."}, "notes": ["A learned potential took the relaxation's first steps, and DFT finished it. No distortion of lower symmetry was looked for, except any that an order of spins or orbitals brings, so the crystal may be unstable against one.", "The hull is built from a list of measured and predicted phases of these elements, in the same method. Most of those were relaxed by a learned potential and then loosely by DFT, which in a few left the potential's cell as it was.", "The energies of the metals with a U, and of O₂, F₂ and Cl₂, each have a shift that is fitted to measured formation enthalpies.", "A label such as Cl1 counts that element's sites, in the structure's order.", "The formation energy is relative to hcp Mg, Co's fitted energy and Cl₂'s fitted energy.", "Our list of phases has no other structure of this formula, so none was compared.", "Its gap is called direct or indirect in the zone of the magnetic cell, which is twice as large as the crystal's primitive cell and folds its bands.", "In our tests on five chlorides and bromides, the gap in r²SCAN with a U was up to 1.5 eV too narrow.", "r²SCAN+U+rVV10 can choose the wrong magnetic order, or give one to a crystal that really has none."], "caution": "Some of these results are doubtful; see the notes after them.", "values": {"formation_energy_eV_per_atom": -1.605, "energy_above_hull_meV_per_atom": 3, "band_gap_eV": 3.26, "gap_is_direct": false, "least_direct_gap_eV": 3.31, "density_g_per_cm3": 2.91, "volume_Å3_per_atom": 21.44, "magnetic_order": "antiferromagnetic", "kind_of_order_is_decided_in_this_method": true, "net_moment_μB_per_formula_unit": 0.0, "dimensions_of_bonding": 2, "is_polar": false, "nearest_neighbours_Å": {"Co–Cl": 2.46, "Mg–Cl": 2.49}, "neighbours": {"Mg": "6 Cl at 2.49 Å [MgCl₆ octahedron, angles 86 to 94°]", "Co": "6 Cl at 2.46 Å [CoCl₆ octahedron, angles 86 to 94°]", "Cl1": "2 Co at 2.46 Å and 1 Mg at 2.49 Å", "Cl2": "1 Co at 2.46 Å and 2 Mg at 2.49 Å"}, "shortest_distances_of_other_pairs_Å": {"Mg–Co": 3.58, "Mg–Mg": 3.59, "Co–Co": 3.59}, "lowest_mixture_of_other_formulas": [{"formula": "CoCl2", "space_group": "R-3m", "share_of_atoms": 0.5, "formation_energy_eV_per_atom": -1.06, "structure_is_from": "the Materials Project"}, {"formula": "MgCl2", "space_group": "R-3m", "share_of_atoms": 0.5, "formation_energy_eV_per_atom": -2.155, "structure_is_from": "the Materials Project"}], "energy_above_that_mixture_meV_per_atom": 3}, "structure": {"cell": {"a": 6.207, "b": 3.588, "c": 5.776, "beta": 89.94}, "sites": [["Mg", "1a", 0, 0, 0], ["Co", "1e", 0.5, 0.5, 0], ["Cl", "2m", 0.3373, 0, 0.232], ["Cl", "2n", 0.1702, 0.5, 0.764]], "relaxed_in": "r²SCAN+U+rVV10 (U = 2.3 eV on Co)", "before_relaxation": {"source": "a calculated one from the Alexandria database", "space_group": "P2/m", "cell": {"a": 6.255, "b": 3.609, "c": 6.641, "beta": 93.59}, "sites": [["Mg", "1a", 0, 0, 0], ["Co", "1e", 0.5, 0.5, 0], ["Cl", "2m", 0.3538, 0, 0.2014], ["Cl", "2n", 0.1586, 0.5, 0.794]]}}, "notes_on_the_results": {"notes": ["Through its 6 Cl, Mg shares edges with 2 Mg and 4 Co. Through its 6 Cl, Co shares edges with 4 Mg and 2 Co.", "The strongest bonds, judged by their lengths, form layers, and the shortest contact between those is Cl–Cl at 3.70 Å.", "Occupations of the d shells' natural orbitals, out of 1 for each spin, with U = 2.3 eV on Co: Co, majority 1.00 × 5 and minority 0.99 × 2, 0.14 × 2, 0.03.", "The electrons with a U may settle in several states, and this is the lowest that a search found in this cell."]}, "run_times": {"relaxation_and_ground_state": ["The learned potential PET-OMat, first guess at the structure, which DFT may not use (6 atoms): 9 s on 4 vCPUs (Intel Xeon).", "r²SCAN+U+rVV10 single point, 18 runs: from 6 s (6 atoms, 72 k-points, light settings) to 24 s (12 atoms, 32 k-points, spin-polarised, light settings) on 4 vCPUs, summing to 4.4 min.", "r²SCAN+U+rVV10 single point, 4 runs (spin-polarised, light settings): from 6 s (24 atoms, 16 k-points) to 12 s (12 atoms, 100 k-points) on 16 vCPUs (AMD EPYC), summing to 31 s.", "r²SCAN+U+rVV10 search for the lowest filling of the orbitals, 3 runs (spin-polarised, light settings): from 20 s (12 atoms, 12 k-points) to 75 s (6 atoms, 24 k-points) on 4 vCPUs, summing to 2.2 min.", "r²SCAN+U+rVV10 relaxation, 6 runs (spin-polarised): from 6 s (6 atoms, 72 k-points, 2 steps) to 13 s (12 atoms, 160 k-points, 2 steps) on 16 vCPUs, summing to 61 s.", "r²SCAN+U+rVV10 single point with band energies, 2 runs (12 atoms, 160 k-points, spin-polarised): 9 s (bands at 10 k-points) and 18 s (bands at 64 k-points) on 16 vCPUs (AMD EPYC).", "Together these used 59 vCPU-minutes."]}}